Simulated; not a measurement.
{"series": "Core levels after adsorption of RuO4 on hydroxylated crystalline oxides", "what_changes": "the oxide", "about": "These values are gathered from the members' own records, and the series may have further members that aren't given here. A pair of members is compared in the methods that have both. The methods disagree on it if two put it in opposite orders, each by more than any stated margin, and it's otherwise too close to tell if one is within that margin. Signs are counted likewise. A percentage is null where the mean size is within the margin. Agreement between methods doesn't show that they're right.", "quantities": [{"quantity": "Ru 3d5/2 binding energy from the clean face's vacuum level, in eV", "methods_and_checks": ["Plane-wave PAW DFT in VASP 6.6.1, as the difference of total energies with and without a core hole, corrected on a surface for the hole's periodic images. Each functional takes the same structure, which r²SCAN+rVV10 in our DFT code relaxed, mostly from a learned potential's proposal. Each element's binding energies are tied to one measured line, so the functionals' agreement on their size shows little, and it's their changes between members that test them. The runs have a frozen core, and on our test molecules r²SCAN's 2p shifts of Al, Si, P and S were on average 6 to 7% larger than all-electron PySCF's, by up to 0.6 eV, and some metals' were off by as large a share or more. A small shift whose initial- and final-state parts nearly cancel can be off by a larger one. A member with unlike atoms of an element gives the sort that its note names. Unless the quantity names an element, that atom can be of another element from one member to the next, as the one that binds comes first. Outside metals each face has its own zero, its vacuum level, so a change of binding energy between faces includes that of their potentials, and spectra wouldn't show it as it stands. Members can differ in their site and coverage, and their own records have the known errors."], "members": [{"member": "hydroxylated monoclinic ZrO₂(-111), with 4.5 bridging OH per nm²", "note": "3d5/2 of Ru in RuO4, bonded to 4 O, and to 2 O of the surface; its own record has a doubt; its sort is unchecked against measurements. Its energy was slow to settle, probably as electrons drifted into a level that the hole pulls down, so every functional's value may include some or all of that transfer. Its values, but for PBEsol's, are from a second start, which stops sooner, with less transfer of electrons, and where a transfer is real the first may be the better.", "r²SCAN": 291.98, "HSE06": 292.76, "PBEsol": 291.18}, {"member": "hydroxylated monoclinic HfO₂(-111), with 2.3 terminal OH and 2.3 bridging OH per nm²", "note": "3d5/2 of Ru in RuO4, bonded to 4 O, and to 2 O of the surface; its own record has a doubt; its sort is unchecked against measurements. Its energy was slow to settle, probably as electrons drifted into a level that the hole pulls down, so every functional's value may include some or all of that transfer. Its values, but for PBEsol's, are from a second start, which stops sooner, with less transfer of electrons, and where a transfer is real the first may be the better.", "r²SCAN": 292.31, "HSE06": 293.09, "PBEsol": 291.5}], "agreement": {"margin": 0.1, "all methods": {"on_each_member's_sign": {"agree": 2, "disagree": 0}, "on_each_pair's_order": {"agree": 1, "disagree": 0}}, "HSE06 against r²SCAN": {"on_each_member's_sign": {"agree": 2, "disagree": 0}, "on_each_pair's_order": {"agree": 1, "disagree": 0}, "mean_difference": 0.78, "mean_absolute_difference_as_percent_of_the_mean_size": 0.3, "mean_absolute_difference_in_changes_between_members_as_percent_of_their_mean_size": 0.0}, "PBEsol against r²SCAN": {"on_each_member's_sign": {"agree": 2, "disagree": 0}, "on_each_pair's_order": {"agree": 1, "disagree": 0}, "mean_difference": -0.805, "mean_absolute_difference_as_percent_of_the_mean_size": 0.3, "mean_absolute_difference_in_changes_between_members_as_percent_of_their_mean_size": 3.0}}}, {"quantity": "shift from free RuO4's Ru bonded to 4 O, in eV", "methods_and_checks": ["Plane-wave PAW DFT in VASP 6.6.1, as the difference of total energies with and without a core hole, corrected on a surface for the hole's periodic images. Each functional takes the same structure, which r²SCAN+rVV10 in our DFT code relaxed, mostly from a learned potential's proposal. Each element's binding energies are tied to one measured line, so the functionals' agreement on their size shows little, and it's their changes between members that test them. The runs have a frozen core, and on our test molecules r²SCAN's 2p shifts of Al, Si, P and S were on average 6 to 7% larger than all-electron PySCF's, by up to 0.6 eV, and some metals' were off by as large a share or more. A small shift whose initial- and final-state parts nearly cancel can be off by a larger one. A member with unlike atoms of an element gives the sort that its note names. Unless the quantity names an element, that atom can be of another element from one member to the next, as the one that binds comes first. Outside metals each face has its own zero, its vacuum level, so a change of binding energy between faces includes that of their potentials, and spectra wouldn't show it as it stands. Members can differ in their site and coverage, and their own records have the known errors."], "members": [{"member": "hydroxylated monoclinic ZrO₂(-111), with 4.5 bridging OH per nm²", "note": "3d5/2 of Ru in RuO4, bonded to 4 O, and to 2 O of the surface; counted from free RuO4's Ru bonded to 4 O; its own record has a doubt; its sort is unchecked against measurements. Its energy was slow to settle, probably as electrons drifted into a level that the hole pulls down, so every functional's value may include some or all of that transfer. Its values, but for PBEsol's, are from a second start, which stops sooner, with less transfer of electrons, and where a transfer is real the first may be the better.", "r²SCAN": -3.67, "HSE06": -3.46, "PBEsol": -3.66}, {"member": "hydroxylated monoclinic HfO₂(-111), with 2.3 terminal OH and 2.3 bridging OH per nm²", "note": "3d5/2 of Ru in RuO4, bonded to 4 O, and to 2 O of the surface; counted from free RuO4's Ru bonded to 4 O; its own record has a doubt; its sort is unchecked against measurements. Its energy was slow to settle, probably as electrons drifted into a level that the hole pulls down, so every functional's value may include some or all of that transfer. Its values, but for PBEsol's, are from a second start, which stops sooner, with less transfer of electrons, and where a transfer is real the first may be the better.", "r²SCAN": -3.34, "HSE06": -3.12, "PBEsol": -3.34}], "agreement": {"margin": 0.1, "all methods": {"on_each_member's_sign": {"agree": 2, "disagree": 0}, "on_each_pair's_order": {"agree": 1, "disagree": 0}}, "HSE06 against r²SCAN": {"on_each_member's_sign": {"agree": 2, "disagree": 0}, "on_each_pair's_order": {"agree": 1, "disagree": 0}, "mean_difference": 0.215, "mean_absolute_difference_as_percent_of_the_mean_size": 6.1, "mean_absolute_difference_in_changes_between_members_as_percent_of_their_mean_size": 3.0}, "PBEsol against r²SCAN": {"on_each_member's_sign": {"agree": 2, "disagree": 0}, "on_each_pair's_order": {"agree": 1, "disagree": 0}, "mean_difference": 0.005, "mean_absolute_difference_as_percent_of_the_mean_size": 0.1, "mean_absolute_difference_in_changes_between_members_as_percent_of_their_mean_size": 3.0}}}, {"quantity": "O 1s binding energy from the clean face's vacuum level, in eV", "methods_and_checks": ["Plane-wave PAW DFT in VASP 6.6.1, as the difference of total energies with and without a core hole, corrected on a surface for the hole's periodic images. Each functional takes the same structure, which r²SCAN+rVV10 in our DFT code relaxed, mostly from a learned potential's proposal. Each element's binding energies are tied to one measured line, so the functionals' agreement on their size shows little, and it's their changes between members that test them. The runs have a frozen core, and on our test molecules r²SCAN's 2p shifts of Al, Si, P and S were on average 6 to 7% larger than all-electron PySCF's, by up to 0.6 eV, and some metals' were off by as large a share or more. A small shift whose initial- and final-state parts nearly cancel can be off by a larger one. A member with unlike atoms of an element gives the sort that its note names. Unless the quantity names an element, that atom can be of another element from one member to the next, as the one that binds comes first. Outside metals each face has its own zero, its vacuum level, so a change of binding energy between faces includes that of their potentials, and spectra wouldn't show it as it stands. Members can differ in their site and coverage, and their own records have the known errors."], "members": [{"member": "hydroxylated monoclinic ZrO₂(-111), with 4.5 bridging OH per nm²", "note": "1s of O in RuO4, bonded to Ru, and to Zr of the surface; its own record has a doubt; its sort is unchecked against measurements. Its energy was slow to settle, probably as electrons drifted into a level that the hole pulls down, so every functional's value may include some or all of that transfer. Its values, but for PBEsol's, are from a second start, which stops sooner, with less transfer of electrons, and where a transfer is real the first may be the better.", "HSE06": 535.44, "PBEsol": 535.42}, {"member": "hydroxylated monoclinic HfO₂(-111), with 2.3 terminal OH and 2.3 bridging OH per nm²", "note": "1s of O in RuO4, bonded to Ru, and to Hf of the surface; its own record has a doubt; its sort is unchecked against measurements. Its energy was slow to settle, probably as electrons drifted into a level that the hole pulls down, so every functional's value may include some or all of that transfer.", "HSE06": 535.74, "PBEsol": 535.73}]}, {"quantity": "shift from free RuO4's O bonded to Ru, in eV", "methods_and_checks": ["Plane-wave PAW DFT in VASP 6.6.1, as the difference of total energies with and without a core hole, corrected on a surface for the hole's periodic images. Each functional takes the same structure, which r²SCAN+rVV10 in our DFT code relaxed, mostly from a learned potential's proposal. Each element's binding energies are tied to one measured line, so the functionals' agreement on their size shows little, and it's their changes between members that test them. The runs have a frozen core, and on our test molecules r²SCAN's 2p shifts of Al, Si, P and S were on average 6 to 7% larger than all-electron PySCF's, by up to 0.6 eV, and some metals' were off by as large a share or more. A small shift whose initial- and final-state parts nearly cancel can be off by a larger one. A member with unlike atoms of an element gives the sort that its note names. Unless the quantity names an element, that atom can be of another element from one member to the next, as the one that binds comes first. Outside metals each face has its own zero, its vacuum level, so a change of binding energy between faces includes that of their potentials, and spectra wouldn't show it as it stands. Members can differ in their site and coverage, and their own records have the known errors."], "members": [{"member": "hydroxylated monoclinic ZrO₂(-111), with 4.5 bridging OH per nm²", "note": "1s of O in RuO4, bonded to Ru, and to Zr of the surface; counted from free RuO4's O bonded to Ru; its own record has a doubt; its sort is unchecked against measurements. Its energy was slow to settle, probably as electrons drifted into a level that the hole pulls down, so every functional's value may include some or all of that transfer. Its values, but for PBEsol's, are from a second start, which stops sooner, with less transfer of electrons, and where a transfer is real the first may be the better.", "r²SCAN": -4.01, "HSE06": -3.95, "PBEsol": -4.0}, {"member": "hydroxylated monoclinic HfO₂(-111), with 2.3 terminal OH and 2.3 bridging OH per nm²", "note": "1s of O in RuO4, bonded to Ru, and to Hf of the surface; counted from free RuO4's O bonded to Ru; its own record has a doubt; its sort is unchecked against measurements. Its energy was slow to settle, probably as electrons drifted into a level that the hole pulls down, so every functional's value may include some or all of that transfer.", "r²SCAN": -3.72, "HSE06": -3.64, "PBEsol": -3.69}], "agreement": {"margin": 0.1, "all methods": {"on_each_member's_sign": {"agree": 2, "disagree": 0}, "on_each_pair's_order": {"agree": 1, "disagree": 0}}, "HSE06 against r²SCAN": {"on_each_member's_sign": {"agree": 2, "disagree": 0}, "on_each_pair's_order": {"agree": 1, "disagree": 0}, "mean_difference": 0.07, "mean_absolute_difference_as_percent_of_the_mean_size": 1.8, "mean_absolute_difference_in_changes_between_members_as_percent_of_their_mean_size": 6.9}, "PBEsol against r²SCAN": {"on_each_member's_sign": {"agree": 2, "disagree": 0}, "on_each_pair's_order": {"agree": 1, "disagree": 0}, "mean_difference": 0.02, "mean_absolute_difference_as_percent_of_the_mean_size": 0.5, "mean_absolute_difference_in_changes_between_members_as_percent_of_their_mean_size": 6.9}}}, {"quantity": "shift from the substrate's own line, of a surface atom that the species has changed, in eV", "methods_and_checks": ["Plane-wave PAW DFT in VASP 6.6.1, as the difference of total energies with and without a core hole, corrected on a surface for the hole's periodic images. Each functional takes the same structure, which r²SCAN+rVV10 in our DFT code relaxed, mostly from a learned potential's proposal. Each element's binding energies are tied to one measured line, so the functionals' agreement on their size shows little, and it's their changes between members that test them. The runs have a frozen core, and on our test molecules r²SCAN's 2p shifts of Al, Si, P and S were on average 6 to 7% larger than all-electron PySCF's, by up to 0.6 eV, and some metals' were off by as large a share or more. A small shift whose initial- and final-state parts nearly cancel can be off by a larger one. A member with unlike atoms of an element gives the sort that its note names. Unless the quantity names an element, that atom can be of another element from one member to the next, as the one that binds comes first. Outside metals each face has its own zero, its vacuum level, so a change of binding energy between faces includes that of their potentials, and spectra wouldn't show it as it stands. Members can differ in their site and coverage, and their own records have the known errors."], "members": [{"member": "hydroxylated monoclinic ZrO₂(-111), with 4.5 bridging OH per nm²", "note": "3d5/2 of surface Zr bonded to 6 O, and to O of the species; its sort is unchecked against measurements", "r²SCAN": -0.03, "HSE06": -0.02, "PBEsol": -0.02}, {"member": "hydroxylated monoclinic HfO₂(-111), with 2.3 terminal OH and 2.3 bridging OH per nm²", "note": "4f7/2 of surface Hf bonded to 6 O, and to O of the species; its sort is unchecked against measurements", "r²SCAN": -0.03, "HSE06": -0.02, "PBEsol": -0.03}], "agreement": {"margin": 0.1, "all methods": {"on_each_member's_sign": {"agree": 0, "disagree": 0, "too_close_to_tell": 2}, "on_each_pair's_order": {"agree": 0, "disagree": 0, "too_close_to_tell": 1}}, "HSE06 against r²SCAN": {"on_each_member's_sign": {"agree": 0, "disagree": 0, "too_close_to_tell": 2}, "on_each_pair's_order": {"agree": 0, "disagree": 0, "too_close_to_tell": 1}, "mean_difference": 0.01, "mean_absolute_difference_as_percent_of_the_mean_size": null, "mean_absolute_difference_in_changes_between_members_as_percent_of_their_mean_size": null}, "PBEsol against r²SCAN": {"on_each_member's_sign": {"agree": 0, "disagree": 0, "too_close_to_tell": 2}, "on_each_pair's_order": {"agree": 0, "disagree": 0, "too_close_to_tell": 1}, "mean_difference": 0.005, "mean_absolute_difference_as_percent_of_the_mean_size": null, "mean_absolute_difference_in_changes_between_members_as_percent_of_their_mean_size": null}}}]}